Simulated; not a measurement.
{"formula": "HfRh4Zn2Ga", "space_group": "P4/mmm", "property": "relaxed structure and formation energy", "method": {"name": "r²SCAN", "program": "dft", "known_error": "On alloys and other crystals with few anions or none in our tests, it missed measured formation enthalpies by 0.05 eV per atom and volumes by 1.5% on average. Its competing phases and elements may have used one too. Put on one zero, their energies agreed within 0.13 meV per atom in nine of ten, but about one magnetic run in fifty ended in another state."}, "notes": ["A learned potential took the relaxation's first steps, and DFT finished it. No distortion of lower symmetry was looked for, except any that an order of spins or orbitals brings, so the crystal may be unstable against one.", "The values with spin–orbit coupling rest on a further run, with no atom moved. All the others leave it out.", "The hull is built from a list of measured and predicted phases of these elements, in the same method. Most of those were relaxed by a learned potential and then loosely by DFT, which in a few left the potential's cell as it was.", "In our tests the cohesive energies of 22 transition metals missed by 0.4 eV per atom on average, and a compound carries its elements' errors in proportion.", "The states at the Fermi level are averaged over about 0.1 eV.", "A label such as Zn1 counts that element's sites, in the structure's order.", "The formation energy is relative to hcp Hf, fcc Rh, hcp Zn and α-Ga.", "Our list of phases has no other structure of this formula, so none was compared."], "structure": {"cell": {"a": 4.292, "c": 6.166}, "sites": [["Hf", "1a", 0, 0, 0], ["Rh", "4i", 0, 0.5, 0.262], ["Zn", "1b", 0, 0, 0.5], ["Zn", "1c", 0.5, 0.5, 0], ["Ga", "1d", 0.5, 0.5, 0.5]], "relaxed_in": "r²SCAN", "before_relaxation": {"source": "a calculated one from the Open Quantum Materials Database", "space_group": "P4/mmm", "cell": {"a": 4.34, "c": 6.205}, "sites": [["Hf", "1a", 0, 0, 0], ["Rh", "4i", 0, 0.5, 0.2604], ["Zn", "1b", 0, 0, 0.5], ["Zn", "1c", 0.5, 0.5, 0], ["Ga", "1d", 0.5, 0.5, 0.5]]}}, "values": {"formation_energy_eV_per_atom": -0.81, "energy_above_hull_meV_per_atom": 0, "cohesive_energy_eV_per_atom": 5.05, "band_gap_eV": 0.0, "states_at_fermi_level_per_eV_per_atom": 0.2, "unenhanced_sommerfeld_coefficient_mJ_per_K2_per_mol_of_atoms": 0.47, "density_g_per_cm3": 11.56, "volume_Å3_per_atom": 14.2, "magnetic_order": "none", "formation_energy_with_spin_orbit_eV_per_atom": -0.81, "band_gap_with_spin_orbit_eV": 0.0, "states_at_fermi_level_with_spin_orbit_per_eV_per_atom": 0.2, "dimensions_of_bonding": 3, "is_polar": false, "nearest_neighbours_Å": {"Rh–Ga": 2.6, "Rh–Zn": 2.6, "Hf–Rh": 2.69}, "neighbours": {"Hf": "8 Rh at 2.69 Å and 6 Zn (4 at 3.03 and 2 at 3.08 Å)", "Rh": "4 Zn (2 at 2.60 and 2 at 2.69 Å), 2 Ga at 2.60 Å, 2 Hf at 2.69 Å and 5 Rh (1 at 2.94 and 4 at 3.03 Å)", "Zn1": "8 Rh at 2.60 Å, 4 Ga at 3.03 Å and 2 Hf at 3.08 Å", "Zn2": "8 Rh at 2.69 Å, 4 Hf at 3.03 Å and 2 Ga at 3.08 Å", "Ga": "8 Rh at 2.60 Å and 6 Zn (4 at 3.03 and 2 at 3.08 Å)"}, "lowest_mixture_of_other_formulas": [{"formula": "Rh2ZnGa", "space_group": "Fm-3m", "share_of_atoms": 0.5, "formation_energy_eV_per_atom": -0.676, "structure_is_from": "the Materials Project"}, {"formula": "HfRh2Zn", "space_group": "Fm-3m", "share_of_atoms": 0.5, "formation_energy_eV_per_atom": -0.9, "structure_is_from": "the Materials Project"}], "energy_above_that_mixture_meV_per_atom": -22}, "notes_on_the_results": {"notes": ["No lower state came from starting with parallel spins."]}, "run_times": {"relaxation_and_ground_state": ["The learned potential PET-MAD, first guess at the structure, which DFT may not use (8 atoms): 17 s on 4 vCPUs (AMD EPYC).", "r²SCAN single point, 5 runs (8 atoms): from 9 s (72 k-points, spin-polarised) to 21 s (768 k-points) on 4 vCPUs (AMD EPYC), summing to 66 s.", "r²SCAN relaxation (8 atoms, 360 k-points, 5 steps): 18 s on 4 vCPUs (AMD EPYC).", "r²SCAN single point with band energies (8 atoms, 392 k-points, bands at 193 k-points): 14 s on 4 vCPUs (AMD EPYC).", "r²SCAN single point with density of states (8 atoms, 245 k-points, 1,960-point k-mesh for the density of states): 15 s on 4 vCPUs (AMD EPYC).", "r²SCAN+SOC single point with density of states (8 atoms, 245 k-points, 1,960-point k-mesh for the density of states): 20 s on 16 vCPUs (AMD EPYC).", "Together these used 14 vCPU-minutes."]}}